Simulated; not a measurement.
{"formula": "Sc5Fe2Cu", "space_group": "I4/mcm", "property": "relaxed structure and formation energy", "method": {"name": "r²SCAN", "program": "dft", "known_error": "On magnetic metals in our tests, it missed measured formation enthalpies by 0.08 eV per atom and volumes by 2% on average. Its competing phases and elements may have used any of our builds. Put on one zero, their energies agreed within 0.13 meV per atom in nine of ten, but about one magnetic run in fifty ended in another state."}, "notes": ["A learned potential took the relaxation's first steps, and DFT finished it. No distortion of lower symmetry was looked for, except any that an order of spins or orbitals brings, so the crystal may be unstable against one.", "The hull is built from a list of measured and predicted phases of these elements, in the same method. Most of those were relaxed by a learned potential and then loosely by DFT, which in a few left the potential's cell as it was.", "In our tests the cohesive energies of 22 transition metals missed by 0.4 eV per atom on average, and a compound carries its elements' errors in proportion.", "The states at the Fermi level are averaged over about 0.1 eV.", "A label such as Sc1 counts that element's sites, in the structure's order.", "The formation energy is relative to hcp Sc (ferromagnetic in r²SCAN, unlike the real metal; the moments lower that metal by about 40 meV per Sc atom), ferromagnetic bcc Fe and fcc Cu.", "Our list of phases has no other structure of this formula, so none was compared.", "r²SCAN puts the magnetic metals Cr, Fe and Co too low in energy beside many of their compounds, so one that has been made can seem unstable, most of all where that element is among its competing phases. In our tests, the formation energies of CoSb, Co₂P, Zr₂Co, HfCo₂, FeGe, FeSi and Cr₃Si lay about 0.1 to 0.2 eV per atom above measured ones, but those of Pt's alloys with Cr or Fe (CrPt₃, FePt, FePt₃ and Fe₃Pt) lay about as far below.", "r²SCAN can give a metal moments that are too large, or that the real one lacks, and can choose the wrong order."], "caution": "Some of these results are doubtful; see the notes after them.", "structure": {"cell": {"a": 6.782, "c": 13.517}, "sites": [["Sc", "4c", 0, 0, 0], ["Sc", "16l", 0.1747, 0.6747, 0.145], ["Fe", "8h", 0.3837, 0.8837, 0], ["Cu", "4a", 0, 0, 0.25]], "relaxed_in": "r²SCAN", "before_relaxation": {"source": "a guess, made by putting other elements into a known structure and scaling its cell", "space_group": "I4/mcm", "cell": {"a": 6.855, "c": 12.969}, "sites": [["Sc", "4c", 0, 0, 0], ["Sc", "16l", 0.1733, 0.6733, 0.1379], ["Fe", "8h", 0.388, 0.888, 0], ["Cu", "4a", 0, 0, 0.25]]}}, "values": {"formation_energy_eV_per_atom": -0.03, "energy_above_hull_meV_per_atom": 109, "cohesive_energy_eV_per_atom": 4.2, "band_gap_eV": 0.0, "states_at_fermi_level_per_eV_per_atom": 0.72, "unenhanced_sommerfeld_coefficient_mJ_per_K2_per_mol_of_atoms": 1.7, "density_g_per_cm3": 4.27, "volume_Å3_per_atom": 19.43, "magnetic_order": "ferromagnetic", "kind_of_order_is_decided_in_this_method": false, "net_moment_μB_per_formula_unit": 1.47, "dimensions_of_bonding": 3, "is_polar": false, "nearest_neighbours_Å": {"Fe–Fe": 2.23, "Sc–Fe": 2.72, "Sc–Cu": 2.88}, "neighbours": {"Sc1": "4 Fe at 2.72 Å, 8 Sc at 3.18 Å and 2 Cu at 3.38 Å", "Sc2": "3 Fe (1 at 2.80 and 2 at 2.81 Å), 2 Cu at 2.88 Å and 10 Sc at 3.18 to 3.70 Å", "Fe": "1 Fe at 2.23 Å and 8 Sc (2 at 2.72, 2 at 2.80 and 4 at 2.81 Å)", "Cu": "10 Sc (8 at 2.88 and 2 at 3.38 Å)"}, "lowest_mixture_of_other_formulas": [{"formula": "Sc2Cu", "space_group": "Pnma", "share_of_atoms": 0.375, "formation_energy_eV_per_atom": -0.205, "structure_is_by_analogy": true}, {"formula": "ScFe2", "space_group": "Fd-3m", "share_of_atoms": 0.375, "formation_energy_eV_per_atom": -0.164, "structure_is_from": "the Materials Project"}, {"formula": "Sc", "share_of_atoms": 0.25}], "energy_above_that_mixture_meV_per_atom": 109}, "notes_on_the_results": {"notes": ["The magnetic order is undecided, since the lowest states are too close to rank with confidence."]}, "run_times": {"relaxation_and_ground_state": ["The learned potential PET-OMat, first guess at the structure, which DFT may not use (16 atoms): 8 s on 4 vCPUs (AMD EPYC).", "r²SCAN single point, 4 runs (16 atoms): from 16 s (147 k-points, light settings) to 53 s (128 k-points, spin-polarised, light settings) on 4 vCPUs (Intel Xeon), summing to 2.6 min.", "r²SCAN single point, 16 runs (spin-polarised): from 12 s (16 atoms, 5×5×5 k-mesh, light settings) to 1.7 min (32 atoms, 64 k-points, light settings) on 16 vCPUs, summing to 11 min.", "r²SCAN relaxation, 2 runs (spin-polarised): 33 s (16 atoms, 147 k-points, 8 steps) and 2.2 min (32 atoms, 64 k-points, 5 steps) on 16 vCPUs.", "r²SCAN single point, 2 runs (16 atoms, spin-polarised, light settings): 97 s (147 k-points) and 1.7 min (5×5×5 k-mesh) on 4 vCPUs (Intel Xeon).", "r²SCAN single point (16 atoms, 128 k-points, spin-polarised, light settings): 20 s on 16 vCPUs (AMD EPYC).", "r²SCAN single point with band energies (16 atoms, 288 k-points, bands at 90 k-points, spin-polarised): 52 s on 16 vCPUs (Intel Xeon).", "Together these used 4.3 vCPU-hours."]}}